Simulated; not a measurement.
{"formula": "BaMg2MnSe4", "space_group": "Cmcm", "property": "band gap", "method": {"name": "HSE06, without phonons or spin–orbit coupling", "program": "dft", "known_error": "In our tests on eight chalcogenides of divalent manganese, HSE06 missed the measured gap by 0.3 eV on average, and was about 1 eV too narrow in the one oxide."}, "notes": ["Whether the gap is direct is judged in the zone of the magnetic cell, which is twice as large as the crystal's primitive cell and folds its bands.", "Excitations within a partly filled d shell can absorb light far below this gap.", "The remaining notes are on the crystal's structure and ground state.", "r²SCAN+rVV10 can choose the wrong magnetic order, or give one to a crystal that really has none."], "values": {"band_gap_eV": 2.54, "gap_type": "indirect", "least_direct_gap_eV": 2.7}, "structure": {"cell": {"a": 4.092, "b": 13.781, "c": 13.846}, "sites": [["Ba", "4c", 0, 0.1216, 0.25], ["Mg", "8f", 0, 0.3746, 0.0499], ["Mn", "4c", 0, 0.8447, 0.25], ["Se", "4a", 0, 0, 0], ["Se", "4c", 0, 0.4431, 0.25], ["Se", "8f", 0, 0.2594, 0.607]], "relaxed_in": "r²SCAN+rVV10", "starting_structure": "a calculated one from the Alexandria database"}, "ground_state": {"method": "r²SCAN+rVV10", "program": "dft", "energy_above_hull_meV_per_atom": 83, "band_gap_eV": 1.91, "magnetic_order": "antiferromagnetic"}, "run_times": {"this_property": ["HSE06 single point with band energies (32 atoms, 12 k-points, bands at 6 k-points, spin-polarised): 77 s on 32 vCPUs (AMD EPYC)."]}}